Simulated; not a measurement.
{"formula": "Zr3Ni6Zn2", "space_group": "Im-3m", "property": "optical response and colour of a metal", "method": {"name": "r²SCAN", "program": "dft", "known_error": "In our tests on 21 metals, its reflectance near 633 nm missed the measured one by 4 percentage points in the median, but by 19 to 28 in copper, TiN and AuAl₂, and in an earlier test by 38 in VN."}, "notes": ["The spectrum is that of independent particles, without local fields or spin–orbit coupling. The free electrons' damping isn't calculated, but taken as 0.1 eV. The transitions between bands are smeared by 0.1 eV, and their lifetimes, which would smooth peaks and dips, are left out.", "A reflectance is a flat surface's at normal incidence, and the colour is that of its mirror reflection in daylight. They and ε are means over polarisations. The film is free-standing and has that mean ε, and the sunlight is AM1.5G. The sphere is far smaller than the wavelength, and a value for a range is a mean over photon energy. The dip is the lowest clear local minimum from 390 to 750 nm, and its place is only rough.", "The lowest plasmon is taken as the first energy at which ε₁ rises through zero with an ε₂ under 2, or under 5 if that zero is sharp. The strongest peak of energy loss can lie far higher. Over 8 eV ε₁ often grazes zero, so the plasmon can be many eV wide, and another zero could have counted. Its energy hasn't been tested against measurement."], "values": {"unscreened_plasma_energy_of_free_electrons_eV": 2.25, "lowest_plasmon_eV": 14.81, "interband_onset_eV": null, "reflectance_percent": {"450 nm": 61, "550 nm": 65, "633 nm": 66, "650 nm": 66}, "permittivity_at_633_nm": {"ε1": -9.1, "ε2": 31}, "dip_in_reflectance": {"wavelength_nm": 740, "reflectance_percent": 62}, "interband_ε2": {"0.5 eV": 114, "0.75 eV": 72, "1 eV": 48, "1.25 eV": 39, "1.5 eV": 38, "2 eV": 30, "3 eV": 12, "5 eV": 7.9}, "plasmonic_quality_−ε1/ε2_at_633_nm": 0.29, "colour_CIELAB": {"L*": 84, "a*": 0, "b*": 4, "C*": 4}, "sunlight_absorbed_by_an_opaque_piece_percent": 36, "daylight_through_a_10_nm_film_percent": 17, "absorption_of_a_small_sphere_in_water_um2_per_um3": {"400 to 700 nm": 14, "700 to 1350 nm": 3.7}, "mean_interband_ε2_from_800_to_2500_nm": 58}, "structure": {"cell": {"a": 8.518}, "sites": [["Zr", "12e", 0.2815, 0, 0], ["Ni", "24h", 0, 0.3451, 0.3451], ["Zn", "8c", 0.25, 0.25, 0.25]], "relaxed_in": "r²SCAN", "starting_structure": "a calculated one from the Alexandria database"}, "ground_state": {"method": "r²SCAN", "program": "dft", "energy_above_hull_meV_per_atom": 13, "magnetic_order": "none"}, "notes_on_the_results": {"notes": ["The mean ε₁ first rises through zero at 0.14 eV, but with an ε₂ of 304 that is too damped to count as a plasmon. The lowest zero that is sharp, or has little loss, is the plasmon at 14.81 eV.", "The mean ε₂ of the transitions between bands is already over 1 at 0.3 eV, the lowest energy that is looked at, so no onset is given. A clear window, in which it stays under 1 just above the plasmon, is looked for only where the plasmon lies under 5 eV.", "The absorption of a small sphere of it in water has no strong, clear peak between 0.5 and 5 eV, but rises to 68 μm² per μm³ by 5 eV. The sphere's plasmon needs ε₁ near −3.5 and a small ε₂."]}, "run_times": {"this_property": ["r²SCAN single point with independent-particle optics (22 atoms, 6×6×6 k-mesh, 355 bands, k·p interpolation between the k-points): 5.5 min on 4 vCPUs (Intel Xeon)."]}}